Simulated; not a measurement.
{"formula": "KNa2BN2", "space_group": "I4/mmm", "property": "spin–orbit splittings at the band edges", "method": {"name": "r²SCAN with spin–orbit coupling", "program": "dft", "known_error": "In our tests on 11 semiconductors with no atom heavier than tellurium, r²SCAN's split-off energies were typically 5% under the measured ones (in Carrier and Wei, arXiv:cond-mat/0403409), while its gaps are usually too narrow, and its spin splittings have had only one test against measurement (Sakano et al., arXiv:1205.3005)."}, "notes": ["The bands, and so the gap, were made self-consistent with spin–orbit coupling, with no atom moved.", "The crystal has an inversion, which with time reversal keeps every level twofold, so no band's spins are split.", "Coordinates of k are in the reciprocal axes of the conventional cell.", "The remaining notes are on the crystal's structure and ground state.", "The gap in r²SCAN is typically 20 to 30% too narrow, by our tests."], "values": {"r²SCAN_gap_without_the_coupling_eV": 2.46, "r²SCAN_gap_with_the_coupling_eV": 2.46, "valence_top_at": "near k = (0.26, 0, 0.99)", "conduction_bottom_at": "Γ", "valence_spin_splitting_meV": 0, "valence_spin_splitting_coefficient_α_eV_Å": 0, "conduction_spin_splitting_meV": 0, "conduction_spin_splitting_coefficient_α_eV_Å": 0}, "structure": {"cell": {"a": 4.206, "c": 10.272}, "sites": [["K", "2a", 0, 0, 0], ["Na", "4d", 0, 0.5, 0.25], ["B", "2b", 0, 0, 0.5], ["N", "4e", 0, 0, 0.3691]], "relaxed_in": "r²SCAN", "starting_structure": "a calculated one from the Materials Project"}, "ground_state": {"method": "r²SCAN", "program": "dft", "energy_above_hull_meV_per_atom": 0, "magnetic_order": "none"}, "notes_on_the_results": {"notes": ["Without the coupling, neither edge is a threefold level that lies clear of the other bands, so no split-off energy is given."]}, "run_times": {"this_property": ["r²SCAN+SOC single point with band energies (6 atoms, 128 k-points, with a search for the band edges over many further k-points): 6 s on 16 vCPUs (AMD EPYC)."]}}